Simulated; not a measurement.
{"material": "amorphous SiO₂/largely crystalline HfO₂ with an oxide layer of 50% Ba and 50% Ga", "family": "dipole layers between amorphous silica and largely crystalline hafnia", "design": {"dopant": "Ga", "codopant": "Ba", "share": 50}, "added_cations_1e14_per_cm2": {"Ba": 3.63, "Ga": 3.63}, "method": "Learned potentials made this structure. NEP89 quenched the two films, and PET-MAD relaxed them, and then, with every mass set to 25 u, melted the middle of the stack at 5000 K, held it at 3200 K for 4.5 ps, cooled it to 1400 K in 9 ps and then to 100 K, and relaxed it. r²SCAN at 500 eV (PAW, Γ point, dipole correction) then relaxed it for up to 12 steps, towards 0.12 eV/Å. Atoms tagged 0 stayed where the potentials put them, and those tagged 2 moved as one body. The undoped stacks' and crystalline oxides' values were calculated beforehand in the DFT code, with the same PAW files. A threshold shift is the vacuum step of a blank, which is the same stack with a layer of HfO₂, less this stack's.", "check_against_measurements": "This method missed its check: for six elements, differences between mean shifts were 0.32 V off, where 0.25 was allowed and predicting no change gives 0.44. That supports a large change's direction, and not its size. The other quantities are unchecked. No measured shift was compared for Ba. No measured shift was compared for Ga.", "limits": "There is no silicon channel, gate metal or fixed charge, and the layer was put at the interface by hand. The potentials have no explicit long-range electrostatics. PET-MAD's energies favour large dipoles more than r²SCAN's do, so it probably exaggerates differences between layers. The slab's free faces can set its gap. The melt's height is fixed by an assumed volume for each oxide, which the added thickness mostly repeats.", "note": "This is one small glass. Its step scatters from glass to glass by 0.6 to 1.2 V, depending on the layer, so only the mean of many is a prediction. A state's shares are as the DFT code divides it among the atoms, and another division would give other shares.", "zero_of_the_shifts": "The blank only adds HfO₂ to HfO₂, which should shift nothing, yet its vacuum step lies 0.26 ± 0.05 V from that of the stack with no layer, for an unknown cause. So the zero of these shifts is unsure by about that much, and those from the blank were mostly more negative than the measured ones.", "threshold_shift_of_all_cells_V": {"mean": -0.695, "standard_error": 0.082, "cells": 128, "mean_from_the_stack_with_no_layer": -0.43}, "r2SCAN": {"vacuum_step_hafnia_less_silica_eV": -0.317, "slab_gap_eV": 4.218, "highest_filled_state_shares": {"O": 0.95, "Si": 0.0, "Hf": 0.05, "Ba": 0.0, "Ga": 0.0}, "lowest_empty_state_shares": {"O": 0.59, "Si": 0.05, "Hf": 0.21, "Ba": 0.08, "Ga": 0.07}, "threshold_shift_V": -1.208, "largest_force_left_eV_per_angstrom": 0.052, "dopants": {"Ba": {"effective_coordination_number": 5.61, "oxygen_bond_angstrom": 2.759, "share_of_its_oxygens_on_Si": 0.55, "share_of_its_oxygens_on_Hf": 0.45}, "Ga": {"effective_coordination_number": 3.99, "oxygen_bond_angstrom": 1.845, "share_of_its_oxygens_on_Si": 0.38, "share_of_its_oxygens_on_Hf": 0.38}}, "Si_O_Si_bridges": 43, "oxygens_on_one_Si": 10, "O_O_bonds": 0}, "structure_from_the_learned_potentials": {"cell_angstrom": [10.5, 10.5, 29.0], "elements": "O Si Si O O O Si O O O O Si O Si Si O Si Si O O O Si Si O O O O O O O O O Si O O O Si Si O O O Si O O O O Si O Si O Si O O O O Si O O Si Si O O Si Si O O Si O Si O O O Hf O O Hf O O Hf O O O Hf Hf Hf O O Hf O O Hf O O Hf O O O Hf O O O O O O Hf Hf O O O O O O O O O O O Hf Hf O O O O O O Hf Hf O O Hf O O Hf Hf Hf O O O O Hf O Hf Hf Hf O Ba O Ga O O O O Ba O Ga O Ga Ba Ba Ga O O", "tags": "110111100111101011111011101101111001010000000011000001100111110010010000122122112221122122111222111111122111211212221221112122122211222221111221111111111111111111", "positions_angstrom": [[1.422, 2.494, 9.501], [1.69, 8.056, 9.325], [0.545, 3.571, 8.736], [2.525, 3.761, 11.6], [10.473, 4.605, 9.874], [3.512, 9.743, 12.666], [3.26, 10.158, 11.135], [4.433, 6.752, 5.149], [5.133, 9.379, 5.645], [9.338, 9.195, 10.522], [4.876, 5.52, 9.399], [10.015, 6.068, 10.399], [9.151, 0.289, 12.562], [8.955, 9.348, 6.786], [7.154, 8.129, 14.088], [5.259, 4.156, 5.205], [0.279, 6.958, 13.097], [9.22, 9.211, 12.135], [2.22, 9.195, 10.326], [4.651, 10.072, 10.272], [8.09, 2.608, 11.84], [8.358, 6.497, 8.039], [3.364, 9.972, 14.295], [6.103, 1.731, 10.089], [0.322, 2.249, 11.906], [4.256, 7.725, 7.587], [8.619, 6.438, 9.634], [9.777, 6.155, 12.0], [6.817, 6.023, 7.963], [2.679, 1.148, 11.216], [0.071, 8.586, 12.77], [7.931, 8.324, 12.618], [5.804, 0.292, 9.397], [9.848, 2.943, 7.762], [9.446, 10.3, 8.0], [4.754, 0.021, 14.942], [4.066, 5.213, 5.583], [1.757, 2.463, 11.112], [5.896, 3.523, 7.616], [5.955, 1.586, 5.69], [10.474, 4.151, 5.473], [6.244, 3.152, 6.07], [1.408, 8.662, 7.823], [2.59, 8.597, 5.582], [10.284, 9.016, 5.86], [8.441, 7.936, 7.36], [6.694, 2.934, 11.02], [9.233, 1.236, 10.069], [6.064, 0.06, 6.304], [7.864, 3.404, 5.883], [1.165, 8.214, 6.29], [2.559, 4.74, 5.136], [1.379, 4.453, 7.639], [7.214, 9.999, 9.463], [0.442, 2.396, 16.308], [1.242, 4.994, 6.087], [0.971, 6.608, 6.119], [2.691, 6.77, 9.322], [9.362, 1.626, 11.638], [8.803, 10.306, 9.479], [4.18, 5.562, 13.665], [6.997, 4.146, 9.918], [9.262, 3.897, 6.547], [3.867, 6.323, 8.376], [2.926, 8.508, 14.893], [5.434, 0.229, 7.803], [4.122, 8.143, 5.988], [0.424, 7.289, 9.91], [6.134, 4.733, 8.677], [9.126, 5.378, 7.189], [7.634, 10.082, 6.146], [3.843, 5.244, 7.182], [6.251, 10.107, 16.364], [5.572, 7.638, 22.048], [5.571, 10.361, 21.854], [7.424, 2.521, 17.761], [9.071, 7.637, 22.046], [7.323, 5.151, 23.809], [3.958, 7.16, 18.299], [7.542, 3.891, 19.464], [9.074, 10.361, 21.855], [0.321, 2.711, 23.859], [9.071, 3.858, 23.436], [9.032, 5.212, 19.676], [3.788, 1.939, 18.132], [3.82, 5.152, 23.809], [9.07, 2.387, 22.046], [6.794, 6.066, 16.573], [3.821, 7.96, 23.861], [7.321, 2.71, 23.864], [8.882, 0.072, 19.715], [3.49, 2.57, 16.323], [5.408, 8.362, 19.11], [9.073, 9.108, 23.438], [0.322, 7.96, 23.861], [0.322, 10.402, 23.811], [2.303, 5.935, 17.95], [1.976, 5.06, 19.67], [3.802, 6.145, 20.152], [5.574, 8.045, 13.697], [7.529, 6.459, 20.239], [8.552, 6.172, 17.9], [9.167, 1.618, 18.284], [0.32, 5.152, 23.809], [2.072, 3.858, 23.436], [7.675, 7.997, 18.82], [3.474, 3.594, 19.486], [4.757, 0.207, 17.793], [7.321, 10.4, 23.811], [1.888, 1.111, 18.264], [5.594, 2.72, 18.557], [9.073, 5.111, 21.852], [7.439, 9.192, 20.394], [2.072, 10.36, 21.854], [5.572, 5.112, 21.853], [5.572, 2.387, 22.049], [7.223, 1.228, 20.266], [5.572, 3.858, 23.436], [7.321, 6.523, 22.336], [6.901, 8.065, 16.971], [7.393, 6.614, 14.698], [0.315, 6.189, 20.222], [2.072, 2.386, 22.046], [9.462, 8.973, 18.62], [3.822, 2.711, 23.862], [3.821, 1.271, 22.337], [5.45, 4.428, 19.766], [7.322, 7.959, 23.863], [2.071, 5.111, 21.853], [2.072, 9.107, 23.437], [3.821, 0.752, 20.154], [1.828, 3.83, 14.407], [0.321, 6.522, 22.335], [5.572, 9.108, 23.438], [0.32, 1.272, 22.336], [2.071, 7.638, 22.045], [3.821, 10.402, 23.812], [0.308, 0.72, 20.226], [7.233, 10.334, 18.178], [2.081, 10.246, 19.757], [7.31, 4.084, 16.498], [7.321, 1.272, 22.337], [3.821, 6.523, 22.335], [5.763, 10.261, 19.692], [10.387, 6.896, 14.644], [0.053, 9.289, 15.783], [5.73, 3.532, 12.115], [2.562, 4.829, 13.08], [0.329, 3.898, 18.952], [2.115, 0.494, 14.647], [1.746, 6.435, 12.748], [2.61, 8.646, 18.797], [0.335, 5.04, 16.239], [6.898, 1.45, 16.134], [0.38, 2.213, 18.133], [5.606, 5.67, 18.306], [1.966, 2.24, 15.301], [6.021, 6.121, 11.853], [5.448, 2.859, 14.564], [4.169, 7.156, 14.605], [7.635, 9.406, 14.945], [4.729, 6.75, 16.315]]}, "structure_after_r2SCAN": {"cell_angstrom": [10.5, 10.5, 29.0], "elements": "O Si Si O O O Si O O O O Si O Si Si O Si Si O O O Si Si O O O O O O O O O Si O O O Si Si O O O Si O O O O Si O Si O Si O O O O Si O O Si Si O O Si Si O O Si O Si O O O Hf O O Hf O O Hf O O O Hf Hf Hf O O Hf O O Hf O O Hf O O O Hf O O O O O O Hf Hf O O O O O O O O O O O Hf Hf O O O O O O Hf Hf O O Hf O O Hf Hf Hf O O O O Hf O Hf Hf Hf O Ba O Ga O O O O Ba O Ga O Ga Ba Ba Ga O O", "tags": "110111100111101011111011101101111001010000000011000001100111110010010000122122112221122122111222111111122111211212221221112122122211222221111221111111111111111111", "positions_angstrom": [[1.407, 2.469, 9.484], [1.686, 8.057, 9.32], [0.545, 3.571, 8.736], [2.493, 3.783, 11.527], [10.466, 4.597, 9.869], [3.514, 9.666, 12.608], [3.251, 10.158, 11.111], [4.433, 6.752, 5.149], [5.133, 9.379, 5.645], [9.352, 9.189, 10.505], [4.872, 5.512, 9.392], [10.016, 6.062, 10.396], [9.11, 0.272, 12.544], [8.955, 9.348, 6.786], [7.205, 8.012, 14.054], [5.259, 4.156, 5.205], [0.267, 6.952, 13.098], [9.209, 9.193, 12.118], [2.2, 9.223, 10.292], [4.64, 10.086, 10.247], [8.093, 2.62, 11.832], [8.358, 6.497, 8.039], [3.367, 9.914, 14.236], [6.133, 1.718, 10.064], [0.319, 2.218, 11.891], [4.256, 7.725, 7.587], [8.622, 6.434, 9.63], [9.782, 6.138, 11.993], [6.817, 6.023, 7.963], [2.701, 1.16, 11.231], [0.06, 8.577, 12.756], [7.933, 8.274, 12.563], [5.813, 0.282, 9.391], [9.848, 2.943, 7.762], [9.446, 10.3, 8.0], [4.768, -0.042, 14.855], [4.066, 5.213, 5.583], [1.749, 2.453, 11.094], [5.896, 3.523, 7.616], [5.955, 1.586, 5.69], [10.474, 4.151, 5.473], [6.244, 3.152, 6.07], [1.408, 8.662, 7.823], [2.59, 8.597, 5.582], [10.284, 9.016, 5.86], [8.441, 7.936, 7.36], [6.698, 2.921, 11.001], [9.202, 1.234, 10.063], [6.064, 0.06, 6.304], [7.864, 3.404, 5.883], [1.165, 8.214, 6.29], [2.559, 4.74, 5.136], [1.379, 4.453, 7.639], [7.212, 9.969, 9.453], [0.432, 2.285, 16.184], [1.242, 4.994, 6.087], [0.971, 6.608, 6.119], [2.696, 6.779, 9.32], [9.348, 1.616, 11.633], [8.799, 10.298, 9.477], [4.187, 5.549, 13.567], [7.006, 4.14, 9.907], [9.262, 3.897, 6.547], [3.867, 6.323, 8.376], [2.943, 8.459, 14.853], [5.434, 0.229, 7.803], [4.122, 8.143, 5.988], [0.424, 7.277, 9.893], [6.134, 4.733, 8.677], [9.126, 5.378, 7.189], [7.634, 10.082, 6.146], [3.843, 5.244, 7.182], [6.253, 9.945, 16.285], [5.598, 7.376, 21.954], [5.597, 10.1, 21.76], [7.448, 2.34, 17.654], [9.097, 7.376, 21.952], [7.349, 4.89, 23.715], [3.977, 6.962, 18.224], [7.576, 3.669, 19.352], [9.1, 10.099, 21.761], [0.347, 2.449, 23.765], [9.098, 3.597, 23.342], [9.054, 4.997, 19.584], [3.794, 1.761, 18.035], [3.847, 4.89, 23.715], [9.096, 2.125, 21.952], [6.79, 5.88, 16.459], [3.847, 7.698, 23.767], [7.347, 2.448, 23.77], [8.901, -0.146, 19.612], [3.484, 2.46, 16.249], [5.448, 8.162, 18.985], [9.099, 8.846, 23.344], [0.348, 7.698, 23.766], [0.348, 10.141, 23.717], [2.33, 5.735, 17.872], [2.004, 4.843, 19.582], [3.842, 5.918, 20.057], [5.612, 8.015, 13.716], [7.552, 6.227, 20.145], [8.561, 5.95, 17.797], [9.197, 1.413, 18.174], [0.346, 4.891, 23.715], [2.098, 3.596, 23.342], [7.682, 7.772, 18.716], [3.499, 3.381, 19.392], [4.766, 0.028, 17.689], [7.347, 10.139, 23.717], [1.888, 0.914, 18.144], [5.616, 2.524, 18.429], [9.099, 4.85, 21.758], [7.468, 8.971, 20.275], [2.098, 10.099, 21.76], [5.598, 4.85, 21.759], [5.598, 2.125, 21.954], [7.242, 1.001, 20.17], [5.598, 3.597, 23.342], [7.347, 6.261, 22.241], [6.92, 7.865, 16.85], [7.394, 6.453, 14.557], [0.335, 5.956, 20.128], [2.098, 2.124, 21.952], [9.46, 8.78, 18.479], [3.848, 2.449, 23.768], [3.847, 1.01, 22.243], [5.478, 4.223, 19.656], [7.348, 7.698, 23.769], [2.097, 4.85, 21.759], [2.098, 8.846, 23.343], [3.839, 0.549, 20.05], [1.854, 3.784, 14.333], [0.347, 6.26, 22.241], [5.598, 8.846, 23.344], [0.346, 1.01, 22.242], [2.097, 7.376, 21.95], [3.848, 10.14, 23.718], [0.326, 0.494, 20.132], [7.238, 10.157, 18.074], [2.105, 10.054, 19.667], [7.302, 3.9, 16.378], [7.347, 1.01, 22.243], [3.847, 6.261, 22.241], [5.779, 10.056, 19.596], [10.354, 6.893, 14.635], [-0.045, 9.319, 15.741], [5.705, 3.499, 12.076], [2.566, 4.822, 13.025], [0.354, 3.701, 18.843], [2.126, 0.449, 14.535], [1.737, 6.438, 12.752], [2.644, 8.446, 18.743], [0.356, 4.994, 16.189], [6.934, 1.265, 16.023], [0.395, 2.036, 17.998], [5.632, 5.466, 18.192], [1.969, 2.181, 15.202], [6.069, 6.075, 11.864], [5.455, 2.702, 14.507], [4.175, 7.11, 14.556], [7.743, 9.258, 14.922], [4.715, 6.593, 16.236]]}, "run_times": ["melt and quench of 2 cells with the learned potential PET-MAD, 64 runs (162 atoms): 2,363 to 5,085 s each on 4 vCPUs (AMD EPYC, Intel Xeon).", "r²SCAN relaxation, 128 runs (162 atoms): 105 to 721 s each on 16 vCPUs (AMD EPYC, Intel Xeon).", "HSE06 single point, 4 runs (162 atoms): 420 to 1,134 s each on 16 vCPUs (AMD EPYC, Intel Xeon)."]}